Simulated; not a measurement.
{"formula": "Sc5Ru4Al", "space_group": "P4/mmm", "property": "relaxed structure and formation energy", "method": {"name": "r²SCAN", "program": "dft", "known_error": "On alloys and other crystals with few anions or none in our tests, it missed measured formation enthalpies by 0.05 eV per atom and volumes by 1.5% on average. Its competing phases and elements may have used any of our builds. Put on one zero, their energies agreed within 0.13 meV per atom in nine of ten, but about one magnetic run in fifty ended in another state."}, "notes": ["A learned potential took the relaxation's first steps, and DFT finished it. No distortion of lower symmetry was looked for, except any that an order of spins or orbitals brings, so the crystal may be unstable against one.", "The hull is built from a list of measured and predicted phases of these elements, in the same method. Most of those were relaxed by a learned potential and then loosely by DFT, which in a few left the potential's cell as it was.", "In our tests the cohesive energies of 22 transition metals missed by 0.4 eV per atom on average, and a compound carries its elements' errors in proportion.", "The states at the Fermi level are averaged over about 0.1 eV.", "A label such as Sc1 counts that element's sites, in the structure's order.", "The formation energy is relative to hcp Sc (ferromagnetic in r²SCAN, unlike the real metal; the moments lower that metal by about 40 meV per Sc atom), hcp Ru and fcc Al.", "Our list of phases has no other structure of this formula, so none was compared."], "structure": {"cell": {"a": 3.23, "c": 16.251}, "sites": [["Sc", "1a", 0, 0, 0], ["Sc", "2g", 0, 0, 0.1939], ["Sc", "2g", 0, 0, 0.3846], ["Ru", "2h", 0.5, 0.5, 0.0989], ["Ru", "2h", 0.5, 0.5, 0.297], ["Al", "1d", 0.5, 0.5, 0.5]], "relaxed_in": "r²SCAN", "before_relaxation": {"source": "a calculated one from the Alexandria database", "space_group": "P4/mmm", "cell": {"a": 3.251, "c": 16.215}, "sites": [["Sc", "1a", 0, 0, 0], ["Sc", "2g", 0, 0, 0.1942], ["Sc", "2g", 0, 0, 0.3865], ["Ru", "2h", 0.5, 0.5, 0.0992], ["Ru", "2h", 0.5, 0.5, 0.299], ["Al", "1d", 0.5, 0.5, 0.5]]}}, "values": {"formation_energy_eV_per_atom": -0.594, "energy_above_hull_meV_per_atom": 21, "cohesive_energy_eV_per_atom": 5.49, "band_gap_eV": 0.0, "states_at_fermi_level_per_eV_per_atom": 0.54, "unenhanced_sommerfeld_coefficient_mJ_per_K2_per_mol_of_atoms": 1.28, "density_g_per_cm3": 6.43, "volume_Å3_per_atom": 16.96, "magnetic_order": "none", "dimensions_of_bonding": 3, "is_polar": false, "nearest_neighbours_Å": {"Sc–Ru": 2.69, "Sc–Al": 2.96}, "neighbours": {"Sc1": "8 Ru at 2.79 Å and 6 Sc (2 at 3.15 and 4 at 3.23 Å)", "Sc2": "8 Ru (4 at 2.76 and 4 at 2.83 Å) and 6 Sc (1 at 3.10, 1 at 3.15 and 4 at 3.23 Å)", "Sc3": "4 Ru at 2.69 Å, 4 Al at 2.96 Å and 5 Sc (1 at 3.10 and 4 at 3.23 Å)", "Ru1": "8 Sc (4 at 2.76 and 4 at 2.79 Å) and 6 Ru (2 at 3.22 and 4 at 3.23 Å)", "Ru2": "8 Sc (4 at 2.69 and 4 at 2.83 Å), 5 Ru (1 at 3.22 and 4 at 3.23 Å) and 1 Al at 3.30 Å", "Al": "8 Sc at 2.96 Å, 4 Al at 3.23 Å and 2 Ru at 3.30 Å"}, "lowest_mixture_of_other_formulas": [{"formula": "Sc6Ru5Al", "space_group": "Immm", "share_of_atoms": 0.733, "formation_energy_eV_per_atom": -0.613, "structure_is_from": "Alexandria"}, {"formula": "Sc3Ru2", "space_group": "I4/mmm", "share_of_atoms": 0.167, "formation_energy_eV_per_atom": -0.564, "structure_is_by_analogy": true}, {"formula": "Sc6Ru5Al7", "space_group": "P6_3/mcm", "share_of_atoms": 0.1, "formation_energy_eV_per_atom": -0.714, "structure_is_by_analogy": true}], "energy_above_that_mixture_meV_per_atom": 21}, "notes_on_the_results": {"notes": ["The relaxed crystal is itself among the listed phases, one from Alexandria.", "No lower state came from starting with parallel or opposed spins."]}, "run_times": {"relaxation_and_ground_state": ["The learned potential PET-MAD, first guess at the structure, which DFT may not use (10 atoms): 9 s on 4 vCPUs (AMD EPYC).", "r²SCAN single point, 10 runs (10 atoms): from 10 s (256 k-points, light settings) to 23 s (256 k-points, spin-polarised, light settings) on 4 vCPUs (AMD EPYC), summing to 2.9 min.", "r²SCAN single point, 2 runs (20 atoms, 128 k-points, spin-polarised, light settings): 11 to 15 s each on 16 vCPUs (AMD EPYC).", "r²SCAN relaxation (10 atoms, 256 k-points, 4 steps): 7 s on 16 vCPUs (AMD EPYC).", "r²SCAN single point with band energies (10 atoms, 288 k-points, bands at 145 k-points): 9 s on 16 vCPUs (AMD EPYC).", "Together these used 23 vCPU-minutes."]}}